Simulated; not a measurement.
{"formula": "GdAl2", "space_group": "Fd-3m", "property": "relaxed structure and ground state", "method": {"name": "vdW-DF3-opt2", "program": "VASP 6.6.1", "in_general": "The crystal is relaxed with density functional theory in VASP, a plane-wave PAW code, using vdW-DF3-opt2, a nonlocal van der Waals functional, with spin. DFT starts from a learned potential's guess (PET-MAD or PET-OMat) where that lies near the starting structure, and from the starting structure too where the guess goes far. A few collinear magnetic orders are tried wherever a moment survives, and the relaxation keeps the starting symmetry unless such an order lowers it. All this is at 0 K, for perfectly ordered crystals, without zero-point energy, spin–orbit coupling or a Hubbard U. VASP gives the energies, forces and stresses, and our own optimiser moves the atoms and the cell, with the stress corrected for the finite cutoff."}, "structure": {"origin_choice": 2, "cell": {"a": 7.869}, "sites": [["Gd", "8a", 0.125, 0.125, 0.125], ["Al", "16d", 0.5, 0.5, 0.5]], "relaxed_in": "vdW-DF3-opt2", "starting_structure": "a calculated one from the Materials Project", "before_relaxation": {"space_group": "Fd-3m", "origin_choice": 2, "cell": {"a": 7.884}, "sites": [["Gd", "8a", 0.125, 0.125, 0.125], ["Al", "16d", 0.5, 0.5, 0.5]]}}, "values": {"volume_Å3_per_atom": 20.3, "density_g_per_cm3": 5.76, "formation_energy_eV_per_atom": -0.546, "band_gap_eV": 0.0, "magnetic_order": "ferromagnetic", "net_spin_moment_μB_per_formula_unit": 7.36, "largest_atomic_spin_moment_μB": 7.14}, "notes_on_the_results": {"notes": ["Relaxed GdAl₂: space group Fd-3m, 6 atoms in the primitive cell, 20.30 Å³ per atom, 5.76 g/cm³", "Neighbours: Gd has 12 Al at 3.26 Å and 4 Gd at 3.41 Å. Al has 6 Al at 2.78 Å and 6 Gd at 3.26 Å [icosahedron].", "Formation energy: −0.546 eV per atom, from hcp Gd (space group P6_3/mmc, antiferromagnetic in vdW-DF3-opt2, unlike the real metal) and fcc Al (space group Fm-3m).", "Magnetism: ferromagnetic, with a net moment of 7.36 μB per formula unit (μ₀M = 1.408 T). The moments within atomic spheres, whose radii are about 0.4 of each atom's shortest bond and so grow with it, are Gd 7.14 μB.", "This is the lowest state found from six collinear starts. On the structure relaxed from parallel spins, rougher runs with fewer k-points give the states these energies in meV per Gd, by the share of Gd–Gd pairs that are opposed: parallel, 0; 1/4 at 3.41 Å and 3/4 at 6.52 Å, +16.0; 1/4 at 3.41 Å and 7/12 at 6.52 Å, +17.9; half at 3.41 Å and half at 6.52 Å, +25; all at 3.41 Å and all at 6.52 Å, +29. With the full k-points, and relaxed only where that promised a gain, the best other state lies 17.7 meV per Gd higher. The list leaves out further states, from +37 up.", "Band gap (vdW-DF3-opt2): none, so it is a metal. The density of states at the Fermi level, averaged over about 0.1 eV, is 0.58 per eV per atom. Its spin polarisation is 39%, in favour of the minority spin."]}, "run_times": {"this_calculation": ["VASP, vdW-DF3-opt2 single point, 10 runs (spin-polarised): from 26 s (6 atoms, 4×4×4 k-mesh, light settings) to 3.8 min (12 atoms, 256 k-points) on 16 vCPUs, summing to 15 min.", "VASP, vdW-DF3-opt2 single point (24 atoms, 64 k-points, spin-polarised, light settings): 7.0 min on 32 vCPUs (Intel Xeon).", "The learned potential PET-OMat, finite-difference Hessian to precondition DFT's relaxation (6 atoms): 8 s on 4 vCPUs (Intel Xeon).", "VASP, vdW-DF3-opt2 relaxation (6 atoms, 6×6×6 k-mesh, spin-polarised, 3 steps): 2.1 min on 16 vCPUs (Intel Xeon).", "VASP, vdW-DF3-opt2 single point with band energies (6 atoms, 8×8×8 k-mesh, bands at 45 k-points, spin-polarised): 65 s on 16 vCPUs (AMD EPYC).", "Together these used 8.6 vCPU-hours."]}}